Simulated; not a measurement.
{"formula": "MoTe2", "space_group": "R3m", "property": "point defect", "of": {"defect": "I on Te's site", "site": ["Te", "3a", 0, 0, 0.4174]}, "method": {"name": "r²SCAN+rVV10 supercell at one k-point, searched from several starting structures in PBEsol, corrected for its size, and set against HSE06's band edges", "program": "VASP 6.6.1, with our DFT code for the band edges and the permittivity, and pydefect 0.10.1 for the correction", "known_error": "Twenty donors' levels were 0.15 eV from measured ones on average, but the seven deeper than 0.1 eV were 0.4 off and the worst 1.4; formation energies were 0.5 eV off for Schottky and Frenkel pairs, nearly all in halides, and a like calculation of neutral oxygen vacancies was 0.8 eV off."}, "notes": ["I₂ is taken as no richer than at 1000 K and 1 bar, and all else is at 0 K.", "The remaining notes are on the crystal's structure and ground state.", "Without spin–orbit coupling, a narrow gap in r²SCAN+rVV10 of a compound of Sb, Te, Hg or Tl can be too wide as well as too narrow."], "caution": "Some of these results are doubtful; see the notes after them.", "structure": {"cell": {"a": 3.546, "c": 21.336}, "sites": [["Mo", "3a", 0, 0, 0], ["Te", "3a", 0, 0, 0.2494], ["Te", "3a", 0, 0, 0.4174]], "relaxed_in": "r²SCAN+rVV10", "starting_structure": "a calculated one from the Alexandria database"}, "values": {"host_band_gap_eV": 1.25, "stable_charges": [1, 0], "further_charges_may_be_stable": true, "transition_levels": [{"charges": "+1/0", "above_valence_band_eV": 1.09, "below_conduction_band_eV": 0.15, "kind": "probably a shallow donor"}], "formation_energy_with_fermi_level_at_valence_band_top_eV": {"+1": 0.92, "0": 2.01}, "formation_energy_with_fermi_level_in_mid_gap_eV": 1.54, "growth_for_these_energies": {"favours_the_defect": "most", "chemical_potentials_from_elements_at_0_K_eV": {"I": -1.06, "Te": -0.34}, "in_equilibrium_with": ["I₂ gas at 1000 K and 1 bar", "solid Mo₃Te₄ from the Materials Project"]}, "unpaired_electrons": {"+1": 0, "0": 1}}, "ground_state": {"method": "r²SCAN+rVV10", "program": "our DFT code", "energy_above_hull_meV_per_atom": 0, "magnetic_order": "none"}, "notes_on_the_results": {"notes": ["Charges from +1 to −1 were calculated, in a supercell of 48 atoms whose images lie 10.8 Å apart. There, at one mean-value k-point, away from Γ, VASP relaxed eight defect structures with PBEsol, and then, with r²SCAN+rVV10, the best at each charge that the defect held. A relaxation stops, often at its first step in the second functional, once it is predicted to gain under 4 meV more in the first or 8 meV in the second, and that gain is counted. One that runs out of steps may have up to 50 meV left. The size correction (after Kumagai and Oba) uses a static permittivity of 9 to 20 by axis. Of two sites it is on the one that is lowest at a charge of +1, by 0.00 eV in PBEsol. Its other charges were started only there, and on another site its levels may differ.", "Aligned by the mean electrostatic potential, HSE06's valence-band top lies 0.22 eV below r²SCAN+rVV10's, and its conduction-band bottom 0.12 eV above r²SCAN+rVV10's, whose gap is 0.91 eV with the supercell's settings. These values leave out spin–orbit coupling, which narrows the ground state's gap by 0.02 eV. Unless it is said below, a deep level stays put while those edges move, so its depth changes by that edge's shift.", "At a charge of 0 the electron has a wide orbital made of the band's own states, so that electron's energy is counted from the conduction-band bottom, and moves with it from r²SCAN to HSE06.", "At a charge of +1, it has 3 Mo at 2.73 Å, where Te had 3 Mo at 2.72 Å. At a charge of 0, with one unpaired electron and 45% of the atoms' spin on two Mo, it has 3 Mo at 2.75 to 2.78 Å, where Te had 3 Mo at 2.72 Å.", "The following capture's numbers are only for information, and aren't settled, since a carrier has a wide orbital, which so small a cell confines. At a charge of 0 the defect can capture a hole from the valence-band top, which frees 1.09 eV. The atoms then move, by 1.3 amu^½ Å in mass-weighted distance, and give 0.05 eV to phonons, so the emission peaks at 1.05 eV. They relax too little within the cell for the phonons' energy to be told from noise, but by a classical estimate the band is 0.12 eV wide at half its height at 300 K. As it came, that energy is 21 meV, for a Huang–Rhys factor of 2.3, which is only for information. The two states' parabolas cross 5.7 eV up, which is the classical barrier to capture without light. Any error in HSE06's gap passes into these energies.", "At a charge of −1 the extra electrons spread widely from each of the search's usual starting structures that settled in PBEsol, whose conduction band lies too low. So three distorted starting structures were relaxed again at a k-point where that band lies 0.34 eV higher. The lowest structure that kept those electrons localised gave no such state back at the usual k-point, with its atoms held. A DX centre isn't ruled out.", "With the Fermi level at the valence-band top, the formation energy is 3.31 eV at a charge of −1. By these runs that charge is never stable, and in a larger cell the defect may not keep it.", "The level (+1/0) is probably shallow, since nearly all of its depth is the correction for the cell's size. Only the nearest neighbours are listed, so longer bonds may be left out."]}, "run_times": {"this_property": ["Our DFT code, r²SCAN single point, 2 runs (3 atoms): 6 s (196 k-points) and 7 s (578 k-points) on 4 vCPUs (AMD EPYC).", "Our DFT code, r²SCAN single point with band energies, 3 runs (3 atoms): from 7 s (196 k-points, bands at 95 k-points) to 7 s (256 k-points, bands at 4 k-points) on 4 vCPUs (AMD EPYC), summing to 21 s.", "Our DFT code, HSE06 single point with band energies (3 atoms, 256 k-points, bands at 4 k-points): 49 s on 16 vCPUs (AMD EPYC).", "Our DFT code, r²SCAN DFPT Γ-point phonons, permittivity and Born charges with their ground state (3 atoms, 338 k-points, further k-points of its own for the field's response): 42 s on 4 vCPUs (AMD EPYC).", "pydefect, finite-size charge corrections, 11 runs: 2 to 3 s each on 4 vCPUs (AMD EPYC), summing to 29 s.", "Its runs, timed or not, include those on the perfect crystal, and any on an element, but not those behind its hull of competing phases."]}}